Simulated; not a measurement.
{"formula": "Ni5(PO4)4", "space_group": "P-1", "property": "effective masses", "method": {"name": "r²SCAN+U without spin–orbit coupling or phonons, as the bare bands' conductivity masses, averaged over each edge's carriers at 300 K", "program": "The DFT code and BoltzTraP2 26.3.1"}, "notes": ["A carrier's mass is the harmonic mean over directions.", "The distance to the next band is the least at one k-point, among the states within 0.1 eV of the edge.", "The moments are held in their order, which a real crystal may have lost at 300 K. Another order, even of nearly the same energy, can halve or double a heavy mass.", "These masses can depend strongly on the U, and with the same U two codes differed by a quarter in one of our tests. Real carriers in such a crystal may hop as small polarons, which are left out.", "The remaining notes are on the crystal's structure and ground state.", "In our tests on oxides of divalent Mn or Ni, the gap in r²SCAN with a U was mostly too narrow, by up to 1.8 eV.", "r²SCAN+U can choose the wrong magnetic order, or give one to a crystal that really has none."], "caution": "Some of these results are doubtful; see the notes after them.", "structure": {"cell": {"a": 4.949, "b": 7.874, "c": 8.023, "alpha": 110.94, "beta": 91.7, "gamma": 100.18}, "sites": [["Ni", "1a", 0, 0, 0], ["Ni", "2i", 0.1018, 0.2401, 0.7641], ["Ni", "2i", 0.3506, 0.5883, 0.3191], ["P", "2i", 0.1512, 0.2073, 0.4283], ["P", "2i", 0.3765, 0.7009, 0.9712], ["O", "2i", 0.0825, 0.0268, 0.2666], ["O", "2i", 0.088, 0.7552, 0.4477], ["O", "2i", 0.2177, 0.6704, 0.1267], ["O", "2i", 0.253, 0.8285, 0.9044], ["O", "2i", 0.2646, 0.37, 0.3798], ["O", "2i", 0.3107, 0.2192, 0.9625], ["O", "2i", 0.353, 0.1836, 0.5722], ["O", "2i", 0.3486, 0.5064, 0.8234]], "relaxed_in": "r²SCAN+U (U = 2.4 eV on Ni)", "starting_structure": "a calculated one from the Materials Project"}, "values": {"electron_mass_mₑ": 24, "electron_masses_by_direction_mₑ": {"at 11° from [01−1]": 12, "at 9° from the normal to the bc plane": 44, "at 12° from [011]": 49}, "electron_density_of_states_mass_mₑ": 14, "effective_density_of_conduction_states_at_300_K_per_cm3": 1.3e+21, "distance_to_the_next_conduction_band_of_its_spin_eV": 0.0, "hole_mass_mₑ": 5.7, "hole_masses_by_direction_mₑ": {"at 24° from [111]": 3.4, "at 15° from [1−10]": 5.3, "at 15° from [10−1]": 22}, "hole_density_of_states_mass_mₑ": 5.2, "effective_density_of_valence_states_at_300_K_per_cm3": 3e+20, "distance_to_the_next_valence_band_of_its_spin_eV": 0.01}, "ground_state": {"method": "r²SCAN+U", "program": "dft", "energy_above_hull_meV_per_atom": 76, "magnetic_order": "antiferromagnetic"}, "notes_on_the_results": {"notes": ["The gap of these bands, 0.38 eV, is well under HSE06's, 1.28, but HSE06 can overstate the gaps of such compounds, so either may be the nearer.", "The real crystal may be a metal, without these band edges.", "The magnetic cell is twice as large as the crystal's primitive cell. That folds the bands, so the next band can be the same one, brought from another wavevector."], "on_the_method": {"known_error": "We have no test on magnets or on bands as narrow as its electrons' and holes', whose masses depend strongly on the functional and the U, and whose real carriers often hop as small polarons."}}, "run_times": {"this_property": ["r²SCAN+U single point with band energies, 7 runs (50 atoms, 72 k-points, spin-polarised): from 56 s (bands at 51 k-points) to 3.3 min (bands at 160 k-points) on 16 vCPUs (AMD EPYC), summing to 18 min.", "BoltzTraP2, band interpolation and Boltzmann transport (50 atoms, 20 bands, 308 irreducible k-points): 6 s on 4 vCPUs (AMD EPYC).", "Together these used 4.8 vCPU-hours."]}}